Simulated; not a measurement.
{"formula": "ThB6", "space_group": "Pm-3m", "property": "Seebeck coefficient against doping and temperature", "of": {"carriers": "electrons"}, "method": {"name": "Boltzmann equation at a constant relaxation time, on r²SCAN's bands with spin–orbit coupling", "program": "The DFT code and BoltzTraP2 26.3.1", "known_error": "In our tests on six undoped semimetals at 300 K, it had the wrong sign in four, and missed the measured coefficients by 9 to 177 μV/K. In later tests with the DFT code on ScAs and WSi₂, whose bands overlap by over 1 eV, it had the right signs, and missed their small coefficients by up to 7 μV/K. Our only test on a doped crystal whose bands overlap by over 0.1 eV in r²SCAN was Cu₃SbSe₄, which is really a semiconductor, and there it missed measured coefficients by up to 340 μV/K."}, "notes": ["Each mass is that of one parabolic band with as many electrons and the same conductivity or Seebeck coefficient. Those are of the electrons alone, and count the undoped crystal's own among them.", "While one sign of carrier conducts, the coefficient depends on how the relaxation time changes with energy, and not on its length. The second set of values has scattering in proportion to the density of states, which in doped crystals missed measurements by more, nearly always falling short, and sometimes had the wrong sign. Among undoped semimetals it had the measured sign in CoSi, NbP, NbAs, TaAs and ScAs, but on r²SCAN's bands not in Fe₂VAl.", "Doping only moves the Fermi level in the static crystal's bands, which is crude at 10²¹ per cm³. Phonon drag and polarons are left out, and whether the crystal can be so doped or so heated isn't calculated."], "caution": "Some of these results are doubtful; see the notes after them.", "structure": {"cell": {"a": 4.108}, "sites": [["Th", "1a", 0, 0, 0], ["B", "6f", 0.1976, 0.5, 0.5]], "relaxed_in": "r²SCAN", "starting_structure": "a calculated one from the Materials Project"}, "values": {"net_doping_per_cm3": [1e+18, 1e+19, 1e+20, 1e+21], "seebeck_coefficient_microvolt_per_K": {"300 K": [-1, -1, -1, -1], "600 K": [-2, -2, -2, -1], "900 K": [-3, -3, -3, -2]}, "seebeck_coefficient_with_scattering_by_density_of_states_microvolt_per_K": {"300 K": [6, 6, 6, 7], "600 K": [11, 11, 12, 13], "900 K": [17, 17, 17, 19]}, "conductivity_over_relaxation_time_1e18_per_ohm_m_s": {"300 K": [850, 850, 850, 860], "600 K": [850, 850, 850, 850], "900 K": [840, 840, 850, 850]}, "undoped_seebeck_coefficient_microvolt_per_K": {"300 K": -1, "600 K": -2, "900 K": -3}, "undoped_seebeck_coefficient_with_scattering_by_density_of_states_microvolt_per_K": {"300 K": 6, "600 K": 11, "900 K": 17}, "undoped_conductivity_over_relaxation_time_1e18_per_ohm_m_s": {"300 K": 850, "600 K": 850, "900 K": 840}, "undoped_carriers_of_each_sign_per_cm3": {"300 K": 6.2e+21, "600 K": 6.2e+21, "900 K": 6.3e+21}, "fermi_level_above_the_conduction_band_bottom_eV": {"300 K": [0.86, 0.86, 0.87, 0.91], "600 K": [0.86, 0.86, 0.87, 0.91], "900 K": [0.86, 0.86, 0.86, 0.9]}, "conductivity_mass_in_electron_masses": {"300 K": [0.32, 0.32, 0.32, 0.34], "600 K": [0.32, 0.32, 0.33, 0.35], "900 K": [0.33, 0.33, 0.33, 0.35]}, "seebeck_mass_in_electron_masses": {"300 K": [0.68, 0.67, 0.67, 0.64], "600 K": [0.67, 0.67, 0.67, 0.64], "900 K": [0.67, 0.67, 0.67, 0.63]}, "highest_power_factor_over_relaxation_time_1e10_W_per_m_K2_s": {"300 K": 0.07, "600 K": 0.28, "900 K": 0.63}, "doping_at_that_power_factor_per_cm3": {"300 K": 1e+17, "600 K": 1e+17, "900 K": 1e+17}, "seebeck_coefficient_at_that_power_factor_microvolt_per_K": {"300 K": -1, "600 K": -2, "900 K": -3}, "overlap_of_these_bands_eV": 2.11}, "ground_state": {"method": "r²SCAN", "program": "dft", "energy_above_hull_meV_per_atom": 0, "magnetic_order": "none"}, "notes_on_the_results": {"notes": ["The undoped crystal's own electrons and holes change the coefficient by 10 μV/K or more up to 10²¹ per cm³ at 300 K, up to 10²¹ at 600 K and up to 10²¹ at 900 K, and the second set's often at heavier doping and lower temperature too. Those values hang on the overlap, and on giving electrons and holes the same relaxation time. r²SCAN can close a real gap.", "The bands have an overlap of 2.11 eV, against an overlap of 2.17 eV without spin–orbit coupling. A narrow gap or an overlap can change much with the method, and these results with it. r²SCAN puts empty f bands too low and filled ones too high, so these results would be unreliable if the narrow f bands of Th lay near a band edge, which this calculation doesn't tell.", "Within 0.3 eV of their bottom, the conduction bands have minima at Γ (one valley, shared by 2 bands) and at a point near k = (0.05, 0.05, 0) (12 valleys, 0.04 eV higher). Here k is in the reciprocal axes of the conventional cell. Valleys with a barrier of under 15 meV between them count as one.", "BoltzTraP2 interpolated the bands from 719 k-points that symmetry leaves distinct, and misses further points in and around the overlap by about 10 meV.", "If the real crystal has a gap, even HSE06 may leave it too narrow or closed, since the structure was relaxed without one, which can move the bonds that set it.", "The undoped values hang on the overlap, and the coefficient above all on the assumption that electrons and holes have the same relaxation time. At 300, 600 and 900 K the two sets disagree even in its sign, so the bands alone don't settle it.", "The highest power factor is sought among the dopings of 10¹⁷ to 10²¹ per cm³ that give the coefficient the carriers' own sign, and leave the Fermi level within 0.5 eV of the overlap. At 300, 600 and 900 K it is still rising at one of those limits. At 300, 600 and 900 K its coefficient is under 100 μV/K in size, so the carriers' own conduction of heat would leave a poor thermoelectric."]}, "run_times": {"this_property": ["r²SCAN+SOC single point with band energies, 4 runs (7 atoms, 686 k-points): from 5 s (bands at 35 k-points) to 9 s (bands at 249 k-points) on 16 vCPUs (AMD EPYC), summing to 30 s.", "BoltzTraP2, band interpolation and Boltzmann transport (7 atoms, 8 bands, 719 irreducible k-points): 46 s on 4 vCPUs (AMD EPYC).", "BoltzTraP2, band interpolation and search for valleys (7 atoms, 8 bands, 719 irreducible k-points): 40 s on 4 vCPUs (AMD EPYC).", "Together these used 14 vCPU-minutes."]}}